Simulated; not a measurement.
{"formula": "InZrI6", "space_group": "C2", "property": "magnetic ground state among collinear orders", "method": {"name": "r²SCAN+rVV10", "program": "dft", "known_error": "On insulators without a U in our tests, it told rightly whether a magnet has a net moment or is an antiferromagnet in 124 of 135, missed measured ordered moments by 0.4 μB on average, and gave an order to 9 of 22 that really have none. Its competing phases and elements may have used any of our builds. Put on one zero, their energies agreed within 0.13 meV per atom in nine of ten, but about one magnetic run in fifty ended in another state."}, "notes": ["The moments are spins alone, and a site's is that within a sphere whose radius is about 0.4 of its atom's shortest bond.", "A label such as I1 counts that element's sites, in the structure's order.", "The values with spin–orbit coupling rest on a further run, with no atom moved and the spins started along c. All the others leave it out.", "With spin–orbit coupling a gap in r²SCAN+rVV10 is usually too narrow, so it needn't be nearer the real one than the gap without."], "caution": "Some of these results are doubtful; see the notes after them.", "values": {"magnetic_order": "antiferromagnetic", "kind_of_order_is_decided_in_this_method": true, "net_moment_μB_per_formula_unit": 0.0, "site_moments_μB": {"In": [0.2, -0.2], "Zr": [0.24, -0.24], "I1": [0.03, -0.03], "I3": [0.03, -0.03]}, "with_spin_orbit": {"sizes_of_spin_moments_μB": {"In": 0.18, "Zr": 0.23}}, "without_it_on_the_same_k_points": {"sizes_of_spin_moments_μB": {"In": 0.2, "Zr": 0.24}}, "list_of_orders": [{"order": "the ground state's order (spins opposed in all of the In–In pairs at 7.22 Å, all of the In–Zr pairs at 7.22 Å and none of the In–In pairs at 7.40 Å)", "energy_meV_per_magnetic_atom": -5.6}, {"order": "parallel spins", "energy_meV_per_magnetic_atom": 0}, {"order": "spins opposed in all of the In–In pairs at 7.22 Å and 2/3 at 7.40 Å (0.1 μB on Zr)", "energy_meV_per_magnetic_atom": 0.5}]}, "structure": {"cell": {"a": 7.4, "b": 12.804, "c": 7.215, "beta": 109.98}, "sites": [["In", "2a", 0, 0, 0], ["Zr", "2a", 0, 0.6667, 0], ["I", "4c", 0.237, 0.8263, 0.2491], ["I", "4c", 0.2424, 0.5092, 0.2469], ["I", "4c", 0.2365, 0.666, 0.7564]], "relaxed_in": "r²SCAN+rVV10", "starting_structure": "a calculated one from the Open Quantum Materials Database"}, "ground_state": {"method": "r²SCAN+rVV10", "program": "dft", "energy_above_hull_meV_per_atom": 27}, "notes_on_the_results": {"notes": ["By their coarse meshes of k-points, the list's energies can be several meV off.", "Spins are opposed in all of the Zr–Zr pairs at 7.22 Å and in none at 7.40 Å. The spins form alternating (001) layers, 6.8 Å apart.", "This is the lowest state found from seven collinear starts. The list's distances and energies, per Zr, are from rougher runs with fewer k-points, on the structure relaxed from parallel spins. With the full k-points, and relaxed only where that promised a gain, this state lies 5.0 meV per Zr below parallel spins. Relaxing this order promised next to no gain, so its structure is the one to which the parallel start relaxed. The list leaves out further states, from +0.9 up.", "In r²SCAN+rVV10, a gap as narrow as this crystal's is often half the real one, or less."]}}